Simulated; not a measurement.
{"formula": "SrLaMgTaO6", "space_group": "F-43m", "property": "electric field gradients and quadrupole couplings", "method": {"name": "r²SCAN", "program": "dft", "known_error": "In our tests on 74 crystals, 83 quadrupole couplings of various elements lay typically 10% from the measured ones, and within 25% four times in five, though small ones can be far off."}, "notes": ["The gradients are for atoms at rest. Vzz is the tensor's principal value of largest size. A coupling is the size of eQVzz/h, for the isotope's tabulated quadrupole moment Q (Stone, IAEA, INDC(NDS)-0833, 2021).", "Spin–orbit coupling is left out, which can move the gradients at and beside Ta. In our tests it moved some heavy elements' by next to nothing, and Bi's in Bi₂Se₃ by over half.", "The remaining notes are on the crystal's structure and ground state.", "In a wide-gap oxide of Ti, V, Nb, Ta, Mo or W, the gap in r²SCAN is typically 0 to 15% below the measured edge of absorption, by our tests."], "structure": {"cell": {"a": 7.956}, "sites": [["Sr", "4a", 0, 0, 0], ["La", "4b", 0.5, 0.5, 0.5], ["Mg", "4c", 0.25, 0.25, 0.25], ["Ta", "4d", 0.75, 0.75, 0.75], ["O", "24g", 0.5029, 0.25, 0.25]], "relaxed_in": "r²SCAN", "starting_structure": "a calculated one from the Alexandria database"}, "values": {"sites": {"Sr": {"Vzz_1e21_V_per_m2": 0.0}, "La": {"Vzz_1e21_V_per_m2": 0.0}, "Mg": {"Vzz_1e21_V_per_m2": 0.0}, "Ta": {"Vzz_1e21_V_per_m2": 0.0}, "O": {"Vzz_1e21_V_per_m2": 2.81, "asymmetry": 0.46, "Vzz_axis": "along ⟨110⟩", "isotope": "17O", "quadrupole_coupling_size_MHz": 1.74, "highest_NQR_line_MHz": 0.504}}}, "ground_state": {"method": "r²SCAN", "program": "dft", "energy_above_hull_meV_per_atom": 56, "magnetic_order": "none"}, "notes_on_the_results": {"notes": ["By Löwdin's projections, O's p orbital along the axis of Vzz holds 1.64 electrons, and the two across it 1.71 each on average. These counts move charge from anions to cations, so they compare only between sites with like neighbours, and to about 0.03 electron. In our tests an imbalance of under 0.2 electron followed the gradient poorly.", "The remaining notes are on the crystal's structure and ground state.", "The crystal lies 56 meV per atom above another structure of this formula, one from the Materials Project in space group Pc."]}, "run_times": {"this_property": ["r²SCAN single point with electric field gradients (10 atoms, 7×7×7 k-mesh): 8 s on 4 vCPUs (AMD EPYC).", "r²SCAN single point (10 atoms, 7×7×7 k-mesh): 9 s on 4 vCPUs (AMD EPYC).", "Together these used 68 vCPU-seconds."]}}